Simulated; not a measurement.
{"formula": "Mg4Ga2Bi", "space_group": "I-4m2", "property": "plasma frequency and Fermi velocity", "method": {"name": "r²SCAN", "program": "The DFT code and BoltzTraP2 26.3.1", "known_error": "In our tests on 28 metals, its plasma frequencies missed the measured ones by 13% in the median and were mostly too high, most of all in the magnets Fe and FeSn, at 1.7 and 2.6 times the measured."}, "notes": ["BoltzTraP2 interpolated the bands from 3112 irreducible k-points. The sums over the Fermi surface are at 300 K, without spin–orbit coupling. The plasma frequency is Drude's, unscreened. All electrons are taken to have one mean free path λ, which isn't calculated. Correlations that make electrons heavier are left out."], "values": {"plasma_frequency_eV": 3.59, "rms_fermi_velocity_1e5_m_per_s": 7.05, "resistivity_times_mean_free_path_1e-16_ohm_m2": 29.9, "lowest_plasma_frequency_eV": 3.31, "highest_plasma_frequency_eV": 4.1, "resistivity_times_mean_free_path_along_best_axis_1e-16_ohm_m2": 23.7, "resistivity_times_mean_free_path_along_worst_axis_1e-16_ohm_m2": 34.4}, "structure": {"cell": {"a": 6.564, "c": 14.941}, "sites": [["Mg", "16j", 0.2463, 0.2504, 0.8587], ["Ga", "2a", 0, 0, 0], ["Ga", "2c", 0, 0.5, 0.25], ["Ga", "4e", 0, 0, 0.2525], ["Bi", "4f", 0, 0.5, 0.5064]], "relaxed_in": "r²SCAN", "starting_structure": "a calculated one from the Alexandria database"}, "ground_state": {"method": "r²SCAN", "program": "dft", "energy_above_hull_meV_per_atom": 111, "magnetic_order": "none"}, "notes_on_the_results": {"notes": ["The plasma frequency is 3.31 eV in the ab plane and 4.10 along c, with a root mean square of 3.59. On their own k-mesh, these sums have 0.23 states per eV and atom at the Fermi level.", "The resistivity times λ is 34.4 × 10⁻¹⁶ Ω m² in the ab plane and 23.7 along c, with a harmonic mean of 29.9."]}, "run_times": {"this_property": ["r²SCAN single point with band energies (14 atoms, 147 k-points, bands at 30 k-points): 37 s on 4 vCPUs (AMD EPYC).", "r²SCAN single point with band energies, 11 runs (14 atoms, 147 k-points): from 17 s (bands at 66 k-points) to 1.9 min (bands at 1,556 k-points) on 16 vCPUs, summing to 11 min.", "BoltzTraP2, band interpolation and Boltzmann transport, 6 runs (14 atoms): from 3 s (5 bands, 30 irreducible k-points) to 72 s (7 bands, 3,112 irreducible k-points) on 4 vCPUs (Intel Xeon), summing to 1.9 min.", "Together these used 3.0 vCPU-hours."]}}